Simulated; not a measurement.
{"formula": "Ag2PSe3", "space_group": "P2_12_12_1", "property": "doping limits", "method": {"name": "r²SCAN supercells of the charged native defects, at one k-point, corrected for their size, and set against HSE06's band edges", "program": "VASP 6.6.1, with our DFT code for the band edges and the permittivity, and pydefect 0.10.1 for the correction", "known_error": "Where two crystals' limits differed by 0.75 eV or more, the one with the lower value had reached the higher measured carrier density in 26 of 26 p-type pairs, mostly against three oxides, and 36 of 47 n-type ones, and in wide gaps the limits can be too hopeful by 0.7 eV or more."}, "notes": ["A limit is the Fermi level at which the first of these native defects costs nothing, and says nothing of whether a dopant dissolves or is shallow.", "The remaining notes are on the crystal's structure and ground state.", "r²SCAN puts Cu's and Ag's filled d levels too high, so such a compound's gap is typically 0.6 to 1.1 eV too narrow, and can close."], "values": {"host_band_gap_eV": 1.87, "p_type_limit_above_valence_band_eV": -0.25, "n_type_limit_below_conduction_band_eV": null, "growth_for_these_limits": "the best for each doping"}, "structure": {"cell": {"a": 6.583, "b": 11.653, "c": 14.475}, "sites": [["Ag", "4a", 0.0325, 0.1966, 0.1094], ["Ag", "4a", 0.081, 0.3834, 0.6256], ["Ag", "4a", 0.0884, 0.6391, 0.6122], ["Ag", "4a", 0.2279, 0.2883, 0.3715], ["P", "4a", 0.07, 0.0049, 0.4558], ["P", "4a", 0.1112, 0.9707, 0.2991], ["Se", "4a", 0.0831, 0.6753, 0.0367], ["Se", "4a", 0.1103, 0.363, 0.9859], ["Se", "4a", 0.1288, 0.9868, 0.0187], ["Se", "4a", 0.1937, 0.4725, 0.2616], ["Se", "4a", 0.2051, 0.8831, 0.745], ["Se", "4a", 0.2364, 0.1962, 0.7867]], "relaxed_in": "r²SCAN", "starting_structure": "a measured one from the Crystallography Open Database"}, "ground_state": {"method": "r²SCAN", "program": "our DFT code", "energy_above_hull_meV_per_atom": 0, "magnetic_order": "none"}, "notes_on_the_results": {"notes": ["The limits are from vacancies of Ag, P and Se; the vacancy of a whole P₂Se₆ group; interstitial Ag, P and Se; the antisites Ag on P, Ag on Se, P on Ag, P on Se, Se on Ag and Se on P. Of the sites of Ag and Se, only three each were calculated. Net charges are in brackets, with any spin. The elements' usual charges are no guide here, so each is taken with its electrons paired at growing charges of both signs, up to one that is too great for it, and beyond 4 only as far as its ions' full charges lead. Unpaired electrons are tried where one of those states has a level for them. A listed state needn't be the defect's stable one anywhere in the gap, and at a high charge may include carriers that the host traps beside it. A defect that rebuilds its bonds in a way that wasn't calculated may cost less, which would make a limit too hopeful. No group was calculated as an interstitial. The supercell has 96 atoms, and its images lie 13.2 Å apart. There, at one mean-value k-point, away from Γ, VASP relaxed 287 defect structures with PBEsol, and then, with r²SCAN, each defect's best at each charge that it held. A relaxation stops, often at its first step in the second functional, once it is predicted to gain under 4 meV more in the first or 8 meV in the second, and that gain is counted. One that runs out of steps may have up to 50 meV left. The size correction (after Kumagai and Oba) uses a static permittivity taken as 11.4 to 14.2 by axis. In our DFT code's perturbation theory with r²SCAN a polar vibration is too near zero in frequency to fix the permittivity, and that vibration is taken as real and very soft.", "Aligned by the mean electrostatic potential, HSE06's valence-band top lies 0.37 eV below r²SCAN's, and its conduction-band bottom 0.18 eV above r²SCAN's, whose gap is 1.32 eV with the supercell's settings. The chemical potentials are bounded by the crystal's competing phases, calculated in our DFT code with r²SCAN at 0 K. Any lower form of its own formula is ignored.", "p-type limit: −0.25 eV, counted from the valence-band top into the gap, and so inside the band. Only with the Fermi level there would interstitial Ag (+) cost nothing. By HSE06's edges that is too near the edge to tell whether p-type doping is hindered. This is in the growth that favours p-type doping most, with chemical potentials, counted from the elements at 0 K, of −0.40 eV for Ag, −0.19 eV for P and −0.02 eV for Se, in equilibrium with solid PSe from the Materials Project and solid P₂Se₇ (structure by analogy). The limit depends on how stable solid P₂Se₇ really is, for which only a predicted structure was used.", "In that growth, with the Fermi level at the valence-band top, the formation energies, in the order in which the donors would pin it, are 0.25 eV for interstitial Ag (+), 1.48 eV for interstitial P (3+), 0.52 eV for Se on Ag (+), 1.18 eV for interstitial P (2+, spin 1/2), 0.64 eV for the P vacancy (+), 1.59 eV for interstitial Se (2+), 1.62 eV for P on Ag (2+), 0.89 eV for Ag on Se (+), 1.02 eV for Se on P (+), 1.06 eV for interstitial P (+), 1.21 eV for P on Ag (+, spin 1/2), 1.35 eV for interstitial Se (+, spin 1/2), 1.54 eV for P on Se (+), 4.14 eV for Ag on P (2+) and 3.33 eV for Ag on P (+, spin 1/2). Where a defect costs more at a greater charge, by these energies it never takes that charge with the Fermi level in the gap. For the P₂Se₆ vacancy (2+) and the P₂Se₆ vacancy (4+) there is only a rough estimate from PBEsol, by which each would pin the Fermi level later. Interstitial Ag (+) has 4 Se at 2.60 to 2.96 Å and 1 Ag at 2.90 Å, and one Ag atom has moved 1.4 Å off its site.", "n-type limit: not settled, since the whole cell rearranged around one form of the Ag vacancy (3−), which might pin first. The structures that did settle put it at 1.01 eV or more, counted from the conduction-band bottom into the gap. With the Fermi level at that value, the Ag vacancy (−) costs nothing. This is with chemical potentials, counted from the elements at 0 K, of −0.11 eV for Ag, −0.09 eV for P and −0.24 eV for Se, in equilibrium with solid Ag₄P₃Se₄ (structure by analogy) and solid Ag₇PSe₆ from the Materials Project. The limit depends on how stable solid Ag₄P₃Se₄ really is, for which only a predicted structure was used.", "In that growth, with the Fermi level at the conduction-band bottom, the formation energies, in the order in which the acceptors would pin it, are −1.01 eV for the Ag vacancy (−), −1.59 eV for the Ag vacancy (3−), −0.39 eV for P on Se (−), −0.47 eV for the Se vacancy (2−), −0.68 eV for P on Se (3−), −0.43 eV for the Se vacancy (3−, spin 1/2), −0.43 eV for Ag on P (3−, spin 1/2), −0.53 eV for the Se vacancy (4−), −0.39 eV for Ag on Se (3−), −0.08 eV for Ag on Se (−), −0.07 eV for Se on Ag (3−), −0.03 eV for Ag on Se (2−, spin 1/2), 0.32 eV for P on Ag (4−), 0.26 eV for interstitial P (3−), 0.19 eV for Ag on P (2−), 0.22 eV for P on Ag (2−), 0.30 eV for Se on Ag (2−, spin 1/2), 0.47 eV for Se on P (3−), 0.57 eV for interstitial Ag (2−, spin 1/2), 0.59 eV for Se on P (2−, spin 1/2), 0.33 eV for the Se vacancy (−, spin 1/2), 0.43 eV for Se on Ag (−), 0.95 eV for the P vacancy (2−, spin 1/2), 0.56 eV for interstitial P (−), 1.14 eV for interstitial P (2−, spin 1/2), 0.61 eV for interstitial Ag (−), 1.42 eV for interstitial Se (2−), 1.02 eV for P on Ag (−, spin 1/2), 1.03 eV for Se on P (−), 1.44 eV for Ag on P (−, spin 3/2) and 1.82 eV for the P vacancy (−, spin 1). Where a defect costs more at a greater charge, by these energies it never takes that charge with the Fermi level in the gap. For a lower form of the P vacancy (−, spin 1), the P vacancy (3−), the P vacancy (5−), a lower form of the Se vacancy (2−), a lower form of the Se vacancy (4−), the P₂Se₆ vacancy (2−), the P₂Se₆ vacancy (4−), a lower form of interstitial Ag (−), interstitial Ag (3−), a lower form of interstitial Ag (2−, spin 1/2), interstitial Ag (4−), interstitial P (4−), a lower form of interstitial Se (2−), interstitial Se (4−), interstitial Se (−), interstitial Se (3−), Ag on P (4−), a lower form of Ag on Se (3−), a lower form of P on Ag (4−), a lower form of P on Se (3−), a lower form of Se on Ag (3−), a lower form of Se on P (3−), Se on P (5−) and Se on P (7−) there is only a rough estimate from PBEsol, by which each would pin the Fermi level later. Around the Ag vacancy (−), its 4 nearest Se (at first 2.68 to 2.77 Å away) move about 0.05 Å inwards, and its nearest Ag (at first 3.07 Å away) moves about 0.05 Å inwards.", "The Ag vacancy (+), the P vacancy (3+), the P vacancy (2+), the Se vacancy (2+), the Se vacancy (+), interstitial Ag (3+), interstitial Ag (2+), interstitial P (5+), interstitial P (4+), interstitial Se (4+), interstitial Se (3+), Ag on P (4+), Ag on P (3+), Ag on Se (3+), Ag on Se (2+), P on Ag (4+), P on Ag (3+), P on Se (3+), P on Se (2+), Se on Ag (3+), Se on Ag (2+), Se on P (3+) and Se on P (2+) are left out, since each doesn't hold that charge here, and takes electrons from the valence band or from distant atoms. The Ag vacancy (2−), P on Ag (3−) and P on Se (2−) are left out, since each doesn't hold that charge here, and gives electrons to the conduction band or to distant atoms. Whether a defect holds a charge was tested only in PBEsol or r²SCAN, so a state that is left out might be held with the Fermi level between r²SCAN's band edge and HSE06's. The p-type limit lies beyond r²SCAN's own band edge, so such a state could pin the Fermi level sooner. One of the runs for the P vacancy (2−, spin 1/2) gave no usable energy, so a cheaper form may have been missed. A hole or an electron in a wide orbital that is made of a band's own states is taken to move with that band's edge from r²SCAN to HSE06. The formation energies above include that change, which is 0.74 eV for interstitial P (3+), 0.37 eV for interstitial P (2+, spin 1/2), 0.74 eV for interstitial Se (2+), 0.37 eV for interstitial Se (+, spin 1/2), 2.21 eV for Ag on P (2+), 1.10 eV for Ag on P (+, spin 1/2), 0.74 eV for P on Ag (2+) and 0.74 eV for P on Se (+)."]}, "run_times": {"this_property": ["Our DFT code, r²SCAN single point (48 atoms, 8 k-points): 75 s on 4 vCPUs (AMD EPYC).", "Our DFT code, HSE06 single point with band energies (48 atoms, 4 k-points, bands at 3 k-points): 8.9 min on 32 vCPUs (Intel Xeon).", "Our DFT code, r²SCAN single point with band energies (48 atoms, 30 k-points, bands at 4 k-points): 68 s on 16 vCPUs (AMD EPYC).", "Our DFT code, r²SCAN DFPT Γ-point phonons, permittivity and Born charges with their ground state (48 atoms, 24 k-points, further k-points of its own for the field's response): 25 min on 16 vCPUs (AMD EPYC).", "pydefect, finite-size charge corrections, 339 runs: 1 to 4 s each on 4 vCPUs, summing to 13 min.", "Its runs, timed or not, include those on the perfect crystal, and any on an element, but not those behind its hull of competing phases."]}}